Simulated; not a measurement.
{"property": "core-level binding energies and their shifts (XPS)", "surface": "bare rutile SnO₂(110)", "species": "What this step leaves on the surface.", "step": "Dissociative adsorption, on bare rutile SnO₂(110): MoO₂Cl₂ dissociates at its bond to Cl", "equation": "MoO₂Cl₂ → MoO₂Cl* + Cl*", "notation": "A star marks what is bound to the surface.", "molecules": ["MoO₂Cl₂, dichlorodioxomolybdenum"], "structure_from": "r²SCAN+rVV10 in our DFT code relaxed it, after a search with a learned potential. In that functional the step's energy is -3.40 eV, where a negative one is downhill. That doesn't show that the step occurs, and the product may have lower forms.", "series": ["Core levels after a step on several surfaces: MoO₂Cl₂ dissociates at its bond to Cl, changing the surface"], "slab": "The slab was cut from the bulk crystal, with 4 trilayers, of which the lowest 2 are held. Its back is bare and relaxed. Here its cell has 98 O, 48 Sn, Mo and 2 Cl in all, on 1.29 nm², which makes 0.78 of the added species per nm². Binding on this face changes with the number of layers. On the bare slab, split water is bound about 0.1 eV (6%) more weakly than with five or six.", "definition": "A binding energy is the energy that takes one electron out of that atom's core shell, with the other electrons relaxed and the nuclei held, as in the main line of an X-ray photoelectron spectrum (XPS). It counts from the clean face's vacuum level, with the substrate's own lines held where they are on the clean face, as spectra are aligned in practice. A measured spectrum counts from the sample's Fermi level, and so lies several eV lower, so it's the distances between the lines here, the substrate's included, that compare with one. A shift is this line less the other, so that a positive one is a higher binding energy. Its initial-state part is the change in the depth of the shell's Kohn–Sham level without a hole, and its final-state part is the rest, which is negative where the hole is better screened. Satellites, multiplets and vibrations are left out.", "method": "Plane-wave PAW DFT in VASP 6.6.1, in r²SCAN, HSE06 and PBEsol, all on that one structure, with a cutoff of 450 eV, real-space projectors, Gaussian smearing of 0.05 eV, the Γ point, and the Coulomb kernel cut off across the vacuum. The PAW files are O, Sn_d, Mo_sv and Cl_GW. Each energy is the difference of two self-consistent total energies, with and without the hole (ΔSCF). The hole is spherical and has no spin, and the rest of the core is frozen. The runs have no spin. The electron leaves the slab. Our own classical correction turns the thin slab, with a hole in every cell, into a thick solid with one hole. It treats the hole as a charge in a layered dielectric (after Komsa and Pasquarello, Phys. Rev. Lett. 110, 095505, 2013), whose permittivity is the slab's own answer to a field in r²SCAN. With a hole the bands' fillings are held, with few or no empty bands, so VASP's warnings of too few bands and of their order are expected. The energy is minimised until a step gains under 3 meV, or for at most 16 steps (twice, if those still gain over 30), in PBEsol from the ground state's orbitals, and then in each other functional from the last one's. That aims at the state which grows out of the ground state, though where the hole pulls an empty level down, electrons can drift into it. Charges are Bader's, from critic2, and count the hole's own. They're only a rough guide to a shift, since a hole makes its atom's basin swell, and the border between two atoms of one element moves easily. So a species' gain of Bader electrons overstates what the hole draws from the slab, most of all where its atom is bonded to the surface. A bond here is a distance within about 0.4 Å of the sum of two covalent radii.", "scale": "", "known_errors": "Our lab check was on OH, water and small molecules on oxides, half of them on TiO₂. r²SCAN missed 14 measured shifts between two lines of one element in one sample by 0.30 eV on average, or 11% of their mean size (HSE06 by 0.31 eV and PBEsol by 0.29 eV), and by 1.1 at most, and had the right sign in 14 of the 14 of 0.2 eV or more. It missed 4 distances between lines of unlike elements by 0.34 eV on average, or 0.16% (HSE06 by 0.26 eV and PBEsol by 0.53 eV), and by 0.5 at most. That met our own marks. It had no case like this one, with such a species on this sort of substrate, so these values' errors may be larger. A transition metal's own line in a compound is less sure: r²SCAN missed 6 measured shifts of Ti, Cr, Fe and Co between gases by 0.45 eV on average, or 18% (HSE06 by 0.30 eV). The scale of Mo and Sn is set in a metallic crystal, and carries over to other materials less well. On such scales r²SCAN's binding energies of gases were off from measurements by -0.1 to +0.1 eV for Sn, -1.2 to -0.3 eV for Ti, -1.1 to -0.3 eV for Cr, +0.3 to +0.4 eV for Fe and +0.2 to +0.9 eV for Co (at most 0.3%), and no other element was tested. A distance between such a line and another element's has that error too, and shifts between like compounds should be surer. On the molecules by which we chose the PAW files, r²SCAN's shifts differed on average from those of all-electron PySCF, whose whole core relaxes, by 0.17 eV for Mo (3%; 4 molecules; 0.04 eV in the final-state part alone), 0.09 eV for Cl (3%; 7 molecules; 0.03 eV in the final-state part alone), 0.03 eV for O (2%; 8 molecules; 0.05 eV in the final-state part alone) and 0.03 eV for Sn (1%; 5 molecules; 0.17 eV in the final-state part alone). In tests on a few insulators and semiconductors, a line moved by 0.03 eV on average and 0.16 at most with the holes twice as far apart, at the same coverage (21 holes, in PBEsol); by 0.03 eV on average and 0.10 at most with a thicker slab (9 holes, in PBEsol); by 0.01 eV on average and 0.08 at most with a finer k-mesh (15 holes, in PBEsol); by 0.03 eV on average and 0.13 at most with a cutoff of 600 eV and exact projectors (9 holes, in r²SCAN). Between our thin slabs of one compound, the distance of the substrate's own lines from each other varies by up to about 0.4 eV (0.7 in SrTiO₃). No shift of a surface species from a free molecule was checked against measurements, and such a one also has the error of the face's vacuum level. The lines are for this coverage, and include the field of the species in the other cells. In three PBEsol tests outside metals, a quarter of the coverage moved a line by 0.14 to 0.37 eV, or 14 to 27% of the species' change to the vacuum level. A line also depends on its structure: bonds 0.02 Å shorter moved one molecule's Hf 4f by 0.22 eV.", "substrate": {"about": "Its own lines are of a hole on one atom near the clean slab's middle, which is only 6 Å under its outermost atoms, moved by their initial-state shifts to the mean of that element's atoms there.", "binding_energy_eV": {"Sn 3d5/2": {"r²SCAN": 492.99, "HSE06": 493.2, "PBEsol": 492.61}, "O 1s": {"r²SCAN": 536.94, "HSE06": 537.0, "PBEsol": 536.83}}, "standard_deviation_of_those_atoms'_levels_in_r²SCAN_eV": {"Sn": 0.11, "O": 0.06}, "electronic_permittivity_in_the_slab's_middle_in_r²SCAN": 4.1, "change_of_the_vacuum_level_from_the_clean_face's_in_r²SCAN_eV": 0.22}, "lines": [{"line": "Mo 3d5/2", "atom": "Mo1", "which_is": "Mo in ClMoO2, bonded to 2 O and Cl, and to 3 O of the surface", "atoms_like_it_with_itself": 1, "bond_lengths_ang": {"O": [1.66, 1.79], "Cl": [2.48], "surface O": [1.93, 2.08, 2.45]}, "height_over_the_clean_face's_outermost_heavy_atom_ang": 0.9, "doubt": "Its energy was slow to settle, probably as electrons drifted into a level that the hole pulls down. So every functional's value may include some or all of that transfer, and a measured line may be split, or lie higher. The functionals differ by over 1 eV, which is far more than usual.", "binding_energy_eV": {"r²SCAN": 238.97, "HSE06": 239.9, "PBEsol": 238.3}, "shifts": [{"from": "free MoO2Cl2's Mo bonded to 2 O and 2 Cl", "eV": {"r²SCAN": -0.65, "HSE06": -0.37, "PBEsol": -0.84}, "initial-state_part_in_r²SCAN_eV": 1.24, "final-state_part_in_r²SCAN_eV": -1.89}], "in_r²SCAN": {"bader_charge_without_and_with_the_hole_e": [2.65, 2.33], "species'_gain_of_bader_electrons_with_the_hole": 0.68, "correction_for_the_hole's_images_already_included_eV": 2.94}}, {"line": "Cl 2p3/2", "atom": "Cl2", "which_is": "Cl, bonded to Sn of the surface", "atoms_like_it_with_itself": 1, "bond_lengths_ang": {"surface Sn": [2.35]}, "height_over_the_clean_face's_outermost_heavy_atom_ang": 1.0, "binding_energy_eV": {"r²SCAN": 204.19, "HSE06": 204.26, "PBEsol": 204.07}, "shifts": [{"from": "free MoO2Cl2's Cl bonded to Mo", "eV": {"r²SCAN": -2.36, "HSE06": -2.33, "PBEsol": -2.5}, "initial-state_part_in_r²SCAN_eV": -1.18, "final-state_part_in_r²SCAN_eV": -1.18}], "in_r²SCAN": {"bader_charge_without_and_with_the_hole_e": [-0.57, 0.11], "species'_gain_of_bader_electrons_with_the_hole": 0.26, "correction_for_the_hole's_images_already_included_eV": 2.99}}, {"line": "O 1s", "atom": "O3", "which_is": "O in ClMoO2, bonded to Mo, and to Sn of the surface", "atoms_like_it_with_itself": 1, "bond_lengths_ang": {"Mo": [1.79], "surface Sn": [2.15]}, "height_over_the_clean_face's_outermost_heavy_atom_ang": 0.6, "doubt": "Its energy was slow to settle, probably as electrons drifted into a level that the hole pulls down. So every functional's value may include some or all of that transfer, and a measured line may be split, or lie higher. ", "binding_energy_eV": {"r²SCAN": 537.18, "HSE06": 537.31, "PBEsol": 537.09}, "shifts": [{"from": "the substrate's own line", "eV": {"r²SCAN": 0.24, "HSE06": 0.3, "PBEsol": 0.26}, "initial-state_part_in_r²SCAN_eV": 0.61, "final-state_part_in_r²SCAN_eV": -0.37}, {"from": "free MoO2Cl2's O bonded to Mo", "eV": {"r²SCAN": -1.21, "HSE06": -1.13, "PBEsol": -1.38}, "initial-state_part_in_r²SCAN_eV": 0.43, "final-state_part_in_r²SCAN_eV": -1.64}], "in_r²SCAN": {"bader_charge_without_and_with_the_hole_e": [-0.95, -0.65], "species'_gain_of_bader_electrons_with_the_hole": 0.45, "correction_for_the_hole's_images_already_included_eV": 2.96}}, {"line": "Cl 2p3/2", "atom": "Cl4", "which_is": "Cl in ClMoO2, bonded to Mo, and to Sn of the surface", "atoms_like_it_with_itself": 1, "bond_lengths_ang": {"Mo": [2.48], "surface Sn": [2.55]}, "height_over_the_clean_face's_outermost_heavy_atom_ang": 1.0, "binding_energy_eV": {"r²SCAN": 205.49, "HSE06": 205.63, "PBEsol": 205.34}, "shifts": [{"from": "free MoO2Cl2's Cl bonded to Mo", "eV": {"r²SCAN": -1.05, "HSE06": -0.96, "PBEsol": -1.23}, "initial-state_part_in_r²SCAN_eV": 0.4, "final-state_part_in_r²SCAN_eV": -1.45}], "in_r²SCAN": {"bader_charge_without_and_with_the_hole_e": [-0.53, 0.08], "species'_gain_of_bader_electrons_with_the_hole": 0.33, "correction_for_the_hole's_images_already_included_eV": 2.99}}, {"line": "O 1s", "atom": "O5", "which_is": "O in ClMoO2, bonded to Mo", "atoms_like_it_with_itself": 1, "bond_lengths_ang": {"Mo": [1.66]}, "height_over_the_clean_face's_outermost_heavy_atom_ang": 2.5, "doubt": "Its energy was slow to settle, probably as electrons drifted into a level that the hole pulls down. So every functional's value may include some or all of that transfer, and a measured line may be split, or lie higher. ", "binding_energy_eV": {"r²SCAN": 537.56, "HSE06": 537.77, "PBEsol": 537.42}, "shifts": [{"from": "the substrate's own line", "eV": {"r²SCAN": 0.62, "HSE06": 0.77, "PBEsol": 0.59}, "initial-state_part_in_r²SCAN_eV": 0.94, "final-state_part_in_r²SCAN_eV": -0.32}, {"from": "free MoO2Cl2's O bonded to Mo", "eV": {"r²SCAN": -0.83, "HSE06": -0.67, "PBEsol": -1.05}, "initial-state_part_in_r²SCAN_eV": 0.76, "final-state_part_in_r²SCAN_eV": -1.59}], "in_r²SCAN": {"bader_charge_without_and_with_the_hole_e": [-0.7, -0.45], "species'_gain_of_bader_electrons_with_the_hole": 0.48, "correction_for_the_hole's_images_already_included_eV": 3.01}}, {"line": "Sn 3d5/2", "atom": "Sn6", "which_is": "surface Sn bonded to 5 O, and to Cl of the species", "atoms_like_it_with_itself": 2, "bond_lengths_ang": {"O": [2.07, 2.07, 2.1, 2.12, 2.12], "species Cl": [2.35]}, "height_over_the_clean_face's_outermost_heavy_atom_ang": -1.3, "binding_energy_eV": {"r²SCAN": 493.2, "HSE06": 493.4, "PBEsol": 492.81}, "shifts": [{"from": "the substrate's own line", "eV": {"r²SCAN": 0.21, "HSE06": 0.19, "PBEsol": 0.2}, "initial-state_part_in_r²SCAN_eV": 0.13, "final-state_part_in_r²SCAN_eV": 0.08}], "in_r²SCAN": {"bader_charge_without_and_with_the_hole_e": [2.47, 2.74], "range_of_the_like_atoms'_initial-state_shifts_from_this_one_eV": [0.0, 0.28], "correction_for_the_hole's_images_already_included_eV": 2.83}}, {"line": "O 1s", "atom": "O7", "which_is": "surface O bonded to 3 Sn, and to Mo of the species", "atoms_like_it_with_itself": 1, "bond_lengths_ang": {"Sn": [2.1, 2.11, 2.12], "species Mo": [2.45]}, "height_over_the_clean_face's_outermost_heavy_atom_ang": -1.5, "binding_energy_eV": {"r²SCAN": 537.18, "HSE06": 537.27, "PBEsol": 537.08}, "shifts": [{"from": "the substrate's own line", "eV": {"r²SCAN": 0.24, "HSE06": 0.26, "PBEsol": 0.25}, "initial-state_part_in_r²SCAN_eV": 0.23, "final-state_part_in_r²SCAN_eV": 0.01}], "in_r²SCAN": {"bader_charge_without_and_with_the_hole_e": [-1.31, -0.82], "correction_for_the_hole's_images_already_included_eV": 2.83}}, {"line": "Sn 3d5/2", "atom": "Sn8", "which_is": "surface Sn bonded to 5 O, and to O of the species", "atoms_like_it_with_itself": 1, "bond_lengths_ang": {"O": [2.03, 2.05, 2.06, 2.07, 2.12], "species O": [2.15]}, "height_over_the_clean_face's_outermost_heavy_atom_ang": -1.4, "binding_energy_eV": {"r²SCAN": 493.42, "HSE06": 493.66, "PBEsol": 493.01}, "shifts": [{"from": "the substrate's own line", "eV": {"r²SCAN": 0.43, "HSE06": 0.46, "PBEsol": 0.4}, "initial-state_part_in_r²SCAN_eV": 0.35, "final-state_part_in_r²SCAN_eV": 0.08}], "in_r²SCAN": {"bader_charge_without_and_with_the_hole_e": [2.55, 2.85], "correction_for_the_hole's_images_already_included_eV": 2.81}}, {"line": "O 1s", "atom": "O9", "which_is": "surface O bonded to 2 Sn, and to Mo of the species", "atoms_like_it_with_itself": 1, "bond_lengths_ang": {"Sn": [2.08, 2.26], "species Mo": [2.08]}, "height_over_the_clean_face's_outermost_heavy_atom_ang": 0.0, "binding_energy_eV": {"r²SCAN": 536.71, "HSE06": 536.81, "PBEsol": 536.65}, "shifts": [{"from": "the substrate's own line", "eV": {"r²SCAN": -0.23, "HSE06": -0.2, "PBEsol": -0.18}, "initial-state_part_in_r²SCAN_eV": -0.04, "final-state_part_in_r²SCAN_eV": -0.19}], "in_r²SCAN": {"bader_charge_without_and_with_the_hole_e": [-1.22, -0.78], "correction_for_the_hole's_images_already_included_eV": 2.9}}, {"line": "O 1s", "atom": "O10", "which_is": "surface O bonded to 2 Sn, and to Mo of the species", "atoms_like_it_with_itself": 1, "bond_lengths_ang": {"Sn": [2.13, 2.23], "species Mo": [1.93]}, "height_over_the_clean_face's_outermost_heavy_atom_ang": -0.1, "binding_energy_eV": {"r²SCAN": 537.24, "HSE06": 537.31, "PBEsol": 537.17}, "shifts": [{"from": "the substrate's own line", "eV": {"r²SCAN": 0.3, "HSE06": 0.31, "PBEsol": 0.34}, "initial-state_part_in_r²SCAN_eV": 0.44, "final-state_part_in_r²SCAN_eV": -0.14}], "in_r²SCAN": {"bader_charge_without_and_with_the_hole_e": [-1.17, -0.76], "correction_for_the_hole's_images_already_included_eV": 2.92}}], "agreement_of_the_functionals": {"shifts_whose_sign_they_agree_on": 12, "shifts_whose_sign_they_disagree_on": 0, "their_mean_span": "0.16 eV, or 23% of the shifts' mean size"}, "clean_face's_top_atoms'_binding_energies_in_r²SCAN_eV": ["O bonded to 2 Sn, 0.0 Å deep: 535.38", "Sn bonded to 6 O, 1.2 Å deep: 492.40", "O bonded to 3 Sn, 1.3 Å deep: 537.41", "Sn bonded to 5 O, 1.6 Å deep: 493.82", "O bonded to 3 Sn, 2.6 Å deep: 536.42"], "structure": {"about": "In Å, with z along the outward normal. The atoms with lines are numbered, and the rest of the species and the slab's nearest atoms follow.", "cell_ang": [[11.709, 0.0, 0.0], [4.018, 10.997, 0.0], [0.0, 0.0, 26.0]], "atoms": ["Mo1 0.00 0.00 0.00", "Cl2 1.59 -4.55 0.16", "O3 -1.70 0.49 -0.23", "Cl4 0.54 2.41 0.19", "O5 0.16 -0.33 1.62", "Sn6 1.61 -4.71 -2.18", "O7 -0.16 0.65 -2.36", "Sn8 -2.27 0.82 -2.28", "O9 1.89 -0.06 -0.88", "O10 -0.24 -1.68 -0.92", "O -1.66 2.75 -2.21", "O -2.28 0.82 -4.34", "O -4.31 0.90 -2.07", "O 0.95 -6.67 -2.24", "O 3.68 -4.78 -2.25", "O -2.86 -1.16 -2.23", "Sn 1.05 -1.08 -2.49", "Sn 0.37 2.68 -2.34", "O -0.48 -4.53 -2.22", "O 1.58 -4.67 -4.30", "O 2.23 -2.69 -2.29", "Sn -1.71 -2.88 -2.10", "Sn 3.60 0.87 -2.03", "O -0.40 -2.01 -3.51", "O 2.45 -0.07 -3.51", "O 0.38 2.68 -4.37", "O 2.43 2.54 -2.28", "O 4.74 -0.91 -2.03", "Sn -1.03 -6.48 -2.46", "Sn -4.91 -0.99 -2.42", "O 0.24 0.05 -5.50", "Sn 4.25 -2.87 -2.44", "O -3.02 -6.37 -2.15", "O -2.96 -3.73 -0.84"]}, "run_times": ["the ground state of a slab in VASP, in PBEsol and then r²SCAN and then HSE06, with its answer to a field (149 atoms): 3,455 s on 16 vCPUs (AMD EPYC).", "a core hole of a slab in VASP, in PBEsol and then r²SCAN and then HSE06, 10 runs (149 atoms): 2,732 to 5,648 s each on 16 vCPUs (AMD EPYC, Intel Xeon)."]}